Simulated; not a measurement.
{"formula": "HfS2", "space_group": "P-3m1", "property": "band gap's change with temperature", "method": {"name": "the non-adiabatic theory of Allen, Heine and Cardona, with r²SCAN's electrons and harmonic phonons from displaced atoms in a supercell", "program": "VASP 6.6.1, with our DFT code for the Born charges, the electronic permittivity and the expansion's effect on the gap; UPET 0.3.1 for the learned potentials; phonopy 4.13.0 to test the phonons; and our own scripts for the force constants, the longest polar waves, Fröhlich's estimate and the expansion", "known_error": "In our tests on tetrahedral group IV, III–V and II–VI semiconductors, 12 slopes near 300 K were typically 12% off measurement, mostly too gentle, and 15 zero-point shifts 40% off (most against the values in Miglio et al., arXiv:2011.12765), mostly too large in size, but other crystals may err far more: in LiH the method missed nearly all of the gap's measured fall from 0 to 300 K."}, "notes": ["Each shift, and each change of the cell, is from the static crystal, whose atoms are at rest. A band edge's shift is positive upward in energy. The edges' wave vectors are the ground state's, and a real or warm crystal may order its valleys otherwise. Excitons, spin–orbit coupling and the phonons' anharmonicity are left out.", "The thermal expansion is by the quasi-harmonic approximation to first order, in the learned potential PET-OMAD, on a structure that the potential relaxed and DFT didn't. Its strains are put on the cell that is given, and DFT gives their effect on the gap.", "That expansion may be far off, as the learned potential that gives it has no dispersion, which layers, chains and molecules need.", "The phonons were calculated in one supercell, of 54 atoms and with one wave vector for its electrons, and interpolated to a mesh of 32×32×20, with a correction for longer polar waves.", "A broadening of the levels by 20 meV leaves the polar phonons' part of the slope unsure by about 20%, and usually too steep.", "With Hf, spin–orbit coupling can change an edge and its shift.", "The vibrations are calculated without rVV10, in the cell that was relaxed with it.", "In our tests on layered HfS₂ and MoSe₂, the gap's fall from 0 to 300 K at a fixed lattice was a fifth and a half of the measured one (PMC9502516 and PMC8978178), and the expansion made both misses larger.", "Fröhlich's binding, αħω, is what the field of the polar phonons alone would give a carrier at its band edge, and is only for comparison. Its mass is the square of the mean of √m over directions and over the edge's bands, a polar phonon's energy from the edge.", "A band edge's k is in the reciprocal vectors of the cell that is given.", "The remaining notes are on the crystal's structure and ground state.", "A crystal with this formula and space group has been made, but this one began from another, predicted structure, and needn't have the same arrangement of atoms.", "The gap in r²SCAN+rVV10 is typically 20 to 30% too narrow, by our tests."], "caution": "Some of these results are doubtful; see the notes after them.", "structure": {"cell": {"a": 3.63, "c": 5.88}, "sites": [["Hf", "1a", 0, 0, 0], ["S", "2d", "1/3", "2/3", 0.2446]], "relaxed_in": "r²SCAN+rVV10", "starting_structure": "a guess, made by putting other elements into another crystal's structure, and relaxing or resizing it with learned potentials"}, "values": {"slope_at_300_K_meV_per_K": null, "zero_point_shift_meV": null, "shift_at_300_K_meV": null, "change_from_0_to_300_K_meV": null, "band_gap_at_300_K_in_r²SCAN+rVV10_eV": null, "by_vibrations_at_a_fixed_lattice": {"slope_at_300_K_meV_per_K": -0.21, "zero_point_shift_meV": -118, "shift_at_300_K_meV": -146}, "valence_edge_at_a_fixed_lattice": {"at": "a point near k = (0.07, 0.02, 0)", "slope_at_300_K_meV_per_K": 0.09, "zero_point_shift_meV": 67, "shift_at_300_K_meV": 78}, "conduction_edge_at_a_fixed_lattice": {"at": "L", "slope_at_300_K_meV_per_K": -0.12, "zero_point_shift_meV": -51, "shift_at_300_K_meV": -67}, "frohlich_coupling": {"hole": 1.8, "electron": 1.5}, "frohlich_binding_meV": {"hole": 67, "electron": 54}, "frohlich_mass_m_e": {"hole": 1.2, "electron": 0.82}, "mean_electronic_permittivity": 7.5, "mean_static_permittivity": 24.2, "mean_polar_phonon_meV": 36, "mean_phonon_meV": 27, "rms_displacement_along_one_axis_pm": {"S": {"0 K": 4.8, "300 K": 9.2}, "Hf": {"0 K": 3.5, "300 K": 9.7}}}, "measured": ["Measured: electronic permittivity 5.3 (CdI2 type, in the basal plane, 298 K, infrared reflectance).", "Measured: electronic permittivity 6.2 (CdI2 type, in the basal plane, 298 K, infrared reflectance).", "Measured: electronic permittivity 6.2 (in the basal plane).", "Measured: static permittivity 20.5 (CdI2 type, in the basal plane, 298 K, infrared reflectance).", "Measured: static permittivity 23.1 (CdI2 type, in the basal plane, 298 K, infrared reflectance).", "Measured: static permittivity 23.1 (CdI2 type, in the basal plane, 298 K, from oscillator fit to reflectance, infrared reflectance)."], "ground_state": {"method": "r²SCAN+rVV10", "program": "our DFT code", "energy_above_hull_meV_per_atom": 0, "band_gap_eV": 1.33, "band_gap_with_spin_orbit_eV": 1.32, "magnetic_order": "none"}, "notes_on_the_results": {"notes": ["The expansion changes the volume by +0.41% at 0 K and +1.44% at 300 K, by which temperature it has changed a by +0.16% and c by +1.12%.", "That would move the gap by +17 meV at 0 K and +63 meV at 300 K, with a slope of +0.185 meV/K.", "With that expansion the gap's shifts at 0 and 300 K would be −100 and −83 meV, with a slope of −0.027 meV/K. Those totals are too unsure to be among the values, and the shifts at a fixed lattice aren't those of a real crystal.", "Halving that mesh moves the shifts at 0 and 300 K by 8 and 4 meV, and the slope by 0.07 meV/K, so they are rough.", "The valence edge's shift was taken 0.05 Å⁻¹ from it, at the nearest point that the sums' meshes hold, which makes it less sure.", "In VASP's runs for the vibrations, the gap between the wave vectors of the ground state's edges is 1.36 eV before any shift.", "The modes that slide and bend the layers are therefore rough, and so is the slope, which they feed.", "The remaining notes are on the crystal's structure and ground state.", "The crystal's relaxation began in space group P-3m1 with 9 atoms in the primitive cell, and ended within 0.03 Å of a smaller cell in that group.", "Only estimates put some other structures of this formula higher, so one may still be lower. They rest on stored DFT results in our DFT code's r²SCAN, shifted by a fit to the scale of our DFT code's r²SCAN+rVV10. Only the shift depends on structures that a learned potential relaxed."]}, "run_times": {"this_property": ["Our DFT code, r²SCAN single point (3 atoms, 288 k-points): 7 s on 4 vCPUs (AMD EPYC).", "Our DFT code, r²SCAN DFPT permittivity and Born charges with their ground state (3 atoms, 288 k-points, further k-points of its own for the field's response): 17 s on 4 vCPUs (AMD EPYC).", "The learned potential PET-OMAD, relaxation, and quasi-harmonic phonons in supercells (3-atom unit cell): 48 s on 4 vCPUs (AMD EPYC).", "Our DFT code, r²SCAN+rVV10 single point, 4 runs (3 atoms, 700 k-points): 9 to 10 s each on 4 vCPUs (AMD EPYC), summing to 38 s.", "Our DFT code, r²SCAN+rVV10 single point with band energies, 8 runs (3 atoms, 196 k-points): from 3 s (bands at 4 k-points) to 8 s (bands at 67 k-points) on 4 vCPUs (AMD EPYC), summing to 45 s."]}}